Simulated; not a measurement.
{"formula": "YAgMgF6", "space_group": "P4_2nm", "property": "point defect", "of": {"defect": "F vacancy", "site": ["F", "4c", 0.1736, 0.1736, 0.5092]}, "method": {"name": "DD-RSH-CAM supercell at one k-point, with the atoms held where r²SCAN left them after a search in PBEsol, and corrected for its size", "program": "VASP 6.6.1, with our DFT code for the band gap and the permittivities, and pydefect 0.10.1 for the correction", "known_error": "Seven anion vacancies' levels were 0.2 eV from measured ones on average."}, "notes": ["Only the nearest neighbours are listed, so longer bonds may be left out.", "In our tests on seven alkali halides, DD-RSH-CAM's gap was within 0.45 eV of the measured one in five, and 0.8 and 1.3 eV too wide in the two fluorides. So this gap may be too wide, and levels may lie nearer one edge or both than is given.", "The remaining notes are on the crystal's structure and ground state.", "r²SCAN puts Cu's and Ag's filled d levels too high, so such a compound's gap is typically 1 to 2 eV too narrow, and can close."], "caution": "Some of these results are doubtful; see the notes after them.", "values": {"host_band_gap_eV": 8.78, "stable_charges": [1, -1], "further_charges_may_be_stable": true, "transition_levels": [{"charges": "+1/-1", "above_valence_band_eV": 6.08, "below_conduction_band_eV": 2.7}]}, "structure": {"cell": {"a": 5.111, "c": 10.054}, "sites": [["Ag", "2a", 0, 0, 0], ["Y", "2a", 0, 0, 0.3283], ["Mg", "2a", 0, 0, 0.6669], ["F", "4c", 0.1736, 0.1736, 0.5092], ["F", "4c", 0.2011, 0.2011, 0.8031], ["F", "4c", 0.2267, 0.2267, 0.1856]], "relaxed_in": "r²SCAN", "starting_structure": "a calculated one from the Alexandria database"}, "ground_state": {"method": "r²SCAN", "program": "our DFT code", "energy_above_hull_meV_per_atom": 92, "magnetic_order": "none"}, "notes_on_the_results": {"notes": ["Charges from +1 to −3 were calculated, in a supercell of 72 atoms whose images lie 10.2 Å apart. There, at one mean-value k-point, away from Γ, VASP relaxed 14 defect structures with PBEsol, and then, with r²SCAN, the best at each charge that the defect held. A relaxation stops, often at its first step in the second functional, once it is predicted to gain under 4 meV more in the first or 8 meV in the second, and that gain is counted. One that runs out of steps may have up to 50 meV left. The size correction (after Kumagai and Oba) uses a static permittivity of 6.0 to 7.1 by axis. Of three sites it is on the one that is lowest at a charge of +1, by 0.22 and 0.24 eV in PBEsol. Its other charges were started only there, and on another site its levels may differ.", "VASP then ran DD-RSH-CAM on five of the defect's structures and on the perfect cell, with the atoms held. Those are the states that were stable in r²SCAN or might become so, and the hybrid hasn't tested any other charge. The valence-band top is the perfect cell's highest level, moved by r²SCAN's step from its k-point to the true top, and the gap of 8.8 eV is DD-RSH-CAM's by our DFT code. DD-RSH-CAM's share of exact exchange falls from 100% at short range to 44% at long range, which is the inverse of the crystal's electronic permittivity, and is half way between at 0.3 Å.", "The study in r²SCAN has these doubts. A charge more negative than −1 would be unusual for this defect, and isn't counted. Whether a charge more negative than −1 is stable isn't known, since that turns on an energy that this method can't give. The hybrid ran only on its structures, so a level beside a charge of −2 isn't settled here either.", "As the Fermi level rises through the gap, the defect's charge seems to go from +1 to −1, then −2, then −3. (+1/−1) lies 6.08 eV above the valence-band top and 2.70 eV below the conduction-band bottom. It takes more than one electron at once (negative U), and there the charge 0 lies 0.65 eV higher. (−1/−2) isn't settled, and came out 7.86 eV above the valence-band top and 0.93 eV below the conduction-band bottom. (−2/−3) isn't settled, and came out 7.91 eV above the valence-band top and 0.87 eV below the conduction-band bottom.", "Counting from the valence-band top, the study from r²SCAN's energies, in HSE06's gap of 4.9 eV, has (+1/−1) at 2.86 eV; (−1/−2) at 4.80 eV; (−2/−3) at 4.83 eV. That puts (+1/−1) 2.07 eV, (−1/−2) 0.13 eV and (−2/−3) 0.10 eV below HSE06's conduction-band bottom. Not all of that study's levels are settled.", "At a charge of +1, its nearest Mg (at first 2.02 Å away) moves about 0.25 Å outwards, its nearest Y (at first 2.21 Å away) moves about 0.35 Å outwards, and its nearest Ag (at first 2.36 Å away) moves about 0.05 Å inwards. At a charge of −1, one Ag atom nearby moves 2.9 Å towards the site, and then has 4 F at 2.32 to 2.78 Å and 1 Ag at 2.57 Å, while one other Ag atom moves 2.0 Å. At a charge of −2, with one unpaired electron and 69% of the atoms' spin on three Ag, one Ag atom nearby moves 2.9 Å towards the site, and then has 4 F at 2.34 to 2.81 Å and 1 Ag at 2.61 Å, while one other Ag atom moves 2.0 Å. At a charge of −3, one Ag atom nearby moves 2.9 Å towards the site, and then has 4 F at 2.40 to 2.87 Å and 1 Ag at 2.58 Å, while one other Ag atom moves 2.0 Å.", "At a charge of −2 or −3 the defect has more electrons than its kind usually holds. The extra electrons may be trapped on the host's atoms beside it, and no run shows whether they would be lower if trapped far away."]}, "run_times": {"this_property": ["Our DFT code, r²SCAN DFPT permittivity and Born charges with their ground state (18 atoms, 75 k-points, further k-points of its own for the field's response): 26 s on 16 vCPUs (AMD EPYC).", "Our DFT code, RPA@r²SCAN dielectric matrix at one q-point with its ground state (18 atoms, 4 k-points, 1,095 empty bands, 150 eV screening cutoff): 33 s on 16 vCPUs (Intel Xeon).", "Our DFT code, DD-RSH-CAM single point (18 atoms, 18 k-points): 57 s on 16 vCPUs (Intel Xeon).", "Our DFT code, DD-RSH-CAM's screened stand-in single point with band energies (18 atoms, 18 k-points, bands at 1 k-point): 78 s on 16 vCPUs (Intel Xeon).", "Our DFT code, r²SCAN single point (18 atoms, 75 k-points): 9 s on 4 vCPUs (Intel Xeon).", "Our DFT code, HSE06 single point with band energies (18 atoms, 18 k-points, bands at 1 k-point): 32 s on 16 vCPUs (AMD EPYC).", "Our DFT code, r²SCAN single point with band energies (18 atoms, 64 k-points, bands at 4 k-points): 12 s on 4 vCPUs (Intel Xeon).", "Our DFT code, r²SCAN DFPT Γ-point phonons, permittivity and Born charges with their ground state (18 atoms, 75 k-points, further k-points of its own for the field's response): 54 s on 16 vCPUs (AMD EPYC).", "pydefect, finite-size charge corrections, 19 runs: 2 to 4 s each on 4 vCPUs, summing to 54 s.", "Its runs, timed or not, include those on the perfect crystal, and the semilocal search for the defect's structures."]}}